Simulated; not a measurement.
{"formula": "K2Ti(BO3)2", "space_group": "R-3m", "property": "band gap", "method": {"name": "HSE06, without phonons or spin–orbit coupling, but for the values that name the coupling", "program": "dft", "known_error": "In our tests on 25 oxides of early transition metals to which it gave 2 to 4 eV, HSE06 missed the measured gap, mostly an edge of absorption, by 0.4 eV on average, and was usually too wide."}, "structure": {"cell": {"a": 5.136, "c": 17.066}, "sites": [["K", "6c", 0, 0, 0.2096], ["Ti", "3a", 0, 0, 0], ["B", "6c", 0, 0, 0.399], ["O", "18h", 0.1547, 0.8453, 0.5992]], "relaxed_in": "r²SCAN", "starting_structure": "a calculated one, made by putting other elements into a structure from the Materials Project or the Crystallography Open Database and relaxing it with the learned potential PET-OMat"}, "values": {"band_gap_eV": 3.61, "gap_type": "direct", "valence_top_at": "Γ", "conduction_bottom_at": "Γ", "least_direct_gap_eV": 3.61, "band_gap_with_spin_orbit_eV": 3.61}, "ground_state": {"method": "r²SCAN", "program": "dft", "energy_above_hull_meV_per_atom": 3, "band_gap_eV": 2.32, "magnetic_order": "none"}, "notes_on_the_results": {"notes": ["Spin–orbit coupling doesn't change the gap in r²SCAN on this structure, and so is taken not to change HSE06's."]}, "run_times": {"this_property": ["HSE06 single point with band energies (11 atoms, 108 k-points, bands at 2 k-points): 21 s on 16 vCPUs (Intel Xeon).", "r²SCAN+SOC single point with band energies (11 atoms, 108 k-points, with a search for the band edges over many further k-points): 9 s on 16 vCPUs (Intel Xeon).", "Together these used 8.0 vCPU-minutes.", "Of these, the runs added for a study of the band edges with spin–orbit coupling (methods run: r²SCAN+SOC) used 2.4 vCPU-minutes.", "A calculation may also rest on runs that weren't added for it."]}}